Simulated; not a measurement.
{"formula": "Cr4AlSiC2", "space_group": "P-6m2", "property": "Bader charges", "method": {"name": "r²SCAN, with Bader's analysis of the density", "program": "our DFT code", "known_error": "In our tests on over 100 crystals, our DFT code's and VASP's mean charges of an element differed by 0.01 e in the median, and by about 0.3 e at most, in perchlorates, where our DFT code's match a calculation with all the electrons."}, "notes": ["Sites are numbered by element in the order of the structure's list, and are given only where an element's atoms differ by 0.05 e or more.", "A Bader charge is not an oxidation state: in a salt it's usually smaller, and in an alloy it also counts how the atoms share the space.", "Our own script averages the atoms' charges, and gives any maximum of the density on a bond between two like atoms of a non-metal or metalloid to those atoms.", "Electrons between the atoms, as in an electride, count as an atom's unless the density has a maximum there.", "The remaining notes are on the crystal's structure and ground state.", "r²SCAN puts the magnetic metals Cr, Fe and Co too low in energy beside many of their compounds, so one that has been made can seem unstable, most of all where that element is among its competing phases.", "r²SCAN can give a metal moments that are too large, or that the real one lacks, and can choose the wrong order."], "caution": "The crystal's structure or ground state is in some doubt; see the notes after the results.", "values": {"mean_charges_e": {"Cr": 0.79, "Al": 0.32, "Si": -0.47, "C": -1.5}, "charges_of_unlike_sites_e": {"Cr1": 0.97, "Cr2": 0.61}, "mean_basin_volumes_Å3": {"Cr": 10.0, "Al": 13.6, "Si": 15.2, "C": 9.5}}, "structure": {"cell": {"a": 2.866, "c": 12.349}, "sites": [["Cr", "2g", 0, 0, 0.348], ["Cr", "2h", "1/3", "2/3", 0.17], ["Al", "1a", 0, 0, 0], ["Si", "1d", "1/3", "2/3", 0.5], ["C", "2i", "2/3", "1/3", 0.2571]], "relaxed_in": "r²SCAN", "starting_structure": "a calculated one from the Open Quantum Materials Database"}, "ground_state": {"method": "r²SCAN", "program": "our DFT code", "energy_above_hull_meV_per_atom": 36, "magnetic_order": "antiferromagnetic"}, "notes_on_the_results": {"notes": ["The remaining notes are on the crystal's structure and ground state.", "In its magnetic order, a distortion strains the crystal by up to 0.8% and shifts atoms by up to 0.04 Å, which is averaged out in the structure that is given."]}, "run_times": {"this_property": ["Our DFT code, r²SCAN single point with Bader charges (16 atoms, 504 k-points, spin-polarised): 50 s on 16 vCPUs (AMD EPYC)."]}}